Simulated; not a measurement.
{"formula": "ZrO2", "space_group": "P2_1/c", "property": "electronic permittivity and Born charges", "method": {"name": "HSE06 perturbation theory, with the ions held, on the structure from r²SCAN", "program": "dft", "known_error": "In our tests of HSE06 on 19 crystals without moments, the electronic permittivity was typically 2% from the measured one, and at worst 35% too low."}, "notes": ["The indices and the reflectance, at normal incidence, hold well below the gap and above the vibrations, and the polarisability is by Clausius and Mossotti's relation. A single permittivity is a mean over directions, and the single index and the reflectance follow from the mean electronic permittivity. The principal indices are listed lowest first, and the birefringence is their spread.", "Tensors have x along a and y in the plane of a and b, and a Born tensor is that of the atom at its site's listed position, with a row for each direction of the field. An element's sites are numbered in the structure's order.", "The structure's stability wasn't tested in HSE06.", "The remaining notes are on the crystal's structure and ground state.", "The gap in r²SCAN is typically 20 to 30% too narrow, by our tests."], "caution": "The crystal's structure or ground state is in some doubt; see the notes after the results.", "values": {"electronic_permittivity": 4.53, "refractive_index": 2.13, "principal_refractive_indices": [2.075, 2.152, 2.16], "birefringence": 0.085, "reflectance_below_the_gap": 0.13, "electronic_polarisability_Å3_per_formula_unit": 4.57, "electronic_permittivity_tensor": [[4.61, 0, 0.13], [0, 4.63, 0], [0.13, 0, 4.36]], "born_charges_e": [{"site": "Zr", "mean": 5.23, "tensor": [[5.4, 0.37, 0.21], [0.13, 5.41, -0.16], [0.21, -0.35, 4.87]]}, {"site": "O1", "mean": -2.58, "tensor": [[-2.41, -0.18, -0.02], [-0.21, -2.74, -0.37], [-0.03, -0.39, -2.58]]}, {"site": "O2", "mean": -2.65, "tensor": [[-2.99, 1.14, -0.2], [1.36, -2.67, -0.65], [-0.18, -0.68, -2.29]]}]}, "measured": ["Measured on ZrO2 (phase not stated): electronic permittivity 4.8 (from refractive index squared).", "Measured on ZrO2 (phase not stated): electronic permittivity 4.8 (refractive index squared).", "Measured: refractive index 2.19 (baddeleyite, at 589 nm, single value).", "Measured: refractive index 2.17 (baddeleyite, single crystal, at 550 nm, mean refractive index).", "Measured: refractive index 2.13 (monoclinic, at 589 nm).", "Measured: size of the birefringence 0.07 (baddeleyite, single crystal, at 589 nm)."], "structure": {"cell": {"a": 5.154, "b": 5.226, "c": 5.331, "beta": 99.41}, "sites": [["Zr", "4e", 0.2239, 0.0421, 0.2903], ["O", "4e", 0.0503, 0.7573, 0.0222], ["O", "4e", 0.4311, 0.1671, 0.6554]], "relaxed_in": "r²SCAN", "starting_structure": "a calculated one from the Open Quantum Materials Database"}, "ground_state": {"method": "r²SCAN", "program": "dft", "energy_above_hull_meV_per_atom": 0, "magnetic_order": "none"}, "notes_on_the_results": {"notes": ["The remaining notes are on the crystal's structure and ground state.", "The crystal's relaxation moved far from the starting structure."]}, "run_times": {"this_property": ["HSE06 single point (12 atoms, 3×3×3 k-mesh): 10 s on 16 vCPUs (AMD EPYC).", "HSE06 DFPT permittivity and Born charges with their ground state (12 atoms, 3×3×3 k-mesh, 4×4×4 k-mesh for the field's response in a reduced basis, 8×8×8 k-mesh for the sum of the electric susceptibility, 3×3×3 k-mesh for the exact exchange in that response): 17 min on 16 vCPUs (AMD EPYC).", "Together these used 4.7 vCPU-hours."]}}